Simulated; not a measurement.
{"material": "amorphous Ta₅₈Ti₃₀Nb₁₂ oxide", "family": "optical oxide films and glasses", "design": {"base": "Ta", "second": "Nb", "second_percent": 12, "third": "Ti", "third_percent": 30, "fourth": null, "fourth_percent": 0}, "nominal_atomic_percent": {"Nb": 3.58, "O": 70.15, "Ta": 17.31, "Ti": 8.96}, "method": "One cell of this glass, which learned potentials quenched from the melt and DFT then relaxed. One cell's values scatter about the glass's. Springs kept the hot anions from pairing. So fast a quench leaves more disorder than a real glass has, and the composition may really crystallise or unmix. VASP then calculated the cells in r²SCAN+rVV10 at one k-point, without spin. A cell counts as relaxed if no force is over 0.15 eV/Å. A learned potential proposes how the ions follow a strain or a field, and directions in which it slides are pinned. That can leave one cell's modulus a fifth too high. The moduli are Voigt's averages, an upper bound. Neighbours are counted within 1.32 times the cation's usual distance to its three nearest anions, and their means are over the cations. The mean bond length averages each kind of bond's median. The formation energy is from the elements' crystals and molecules, whose runs had their own cutoff and k-meshes, with no correction. The electrons' responses are plain r²SCAN's. The spectrum is of independent electrons on a finer mesh, with the empty bands raised by HSE06's shift. Tauc's line is fitted where α is 30,000 to 200,000 per cm, and no gap is given where it ends well below the cells' lowest transitions. The index is at 633 nm, from ε∞ in a finite field, with that spectrum's dispersion.", "check_against_measurements": {"summary": "Against measurements on dense films and bulk glasses of oxides and oxynitrides, this method's mean error, and its root-mean-square error in a change, were: density 1% low and 5% (45 cases); Young's modulus 18% low and 21% (29 cases); index 1% high and 3% (34 cases); dielectric constant κ 3% low and 37% (76 cases); Tauc gap 13% low and 23% (31 cases, and 1 with no value). Over amorphous materials of all sorts, they were 1% high and 2% for 50 bond lengths, and 1% high and 13% for 53 coordination numbers. No formation energy or thermal conductivity was compared.", "properties": {"density": {"bar": "met", "least_change_taken_as_resolved": "12%"}, "Young's modulus": {"bar": "missed, with an error in a change of 21% (23% among films), against a bar of 11% and 64% for predicting no change", "least_change_taken_as_resolved": "26%"}, "refractive index": {"bar": "missed, with an error in a change of 4.1% among films, against a bar of 3.5% and 19% for predicting no change", "least_change_taken_as_resolved": "7%"}, "dielectric constant κ": {"bar": "missed, with an error in a change of 37% (45% among films), against a bar of 15% and 90% for predicting no change", "least_change_taken_as_resolved": "57%"}, "Tauc gap": {"bar": "missed, with an error in a change of 23%, against a bar of 9% and 39% for predicting no change", "least_change_taken_as_resolved": "26%"}, "mean bond length": {"bar": "missed, with an error in a change of 2.7% among films, against a bar of 2% and 22% for predicting no change", "least_change_taken_as_resolved": "4%"}, "mean coordination number": {"bar": "missed, with an error in a change of 13% (15% among films), against a bar of 10% and 69% for predicting no change", "least_change_taken_as_resolved": "17%"}}}, "atoms_in_the_cell": {"Nb": 4, "O": 68, "Ta": 16, "Ti": 9}, "density_g_per_cm3": 6.076, "youngs_modulus_gpa": 78.475, "mean_coordination": 5.448, "mean_bond_length_angstrom": 1.942, "formation_energy_ev_per_atom": -3.032, "bulk_modulus_gpa": 61.8, "shear_modulus_gpa": 30.455, "failures": [], "structure_from_the_learned_potential": {"cubic_cell_side_angstrom": 10.989, "positions_angstrom": {"Nb": [[5.807, 5.383, 0.174], [2.94, 7.114, 9.488], [7.923, 9.223, 5.779], [8.796, 4.638, 1.939]], "O": [[4.812, 5.675, 1.753], [8.812, 3.456, 0.198], [5.03, 3.896, 3.893], [6.507, 7.116, 9.869], [2.849, 7.762, 2.065], [5.89, 4.69, 9.283], [4.209, 6.266, 10.462], [8.185, 7.784, 4.643], [4.351, 7.437, 7.933], [1.535, 6.438, 10.552], [6.324, 1.642, 10.181], [7.854, 2.974, 2.485], [9.448, 3.038, 8.632], [0.875, 1.461, 0.242], [2.608, 5.169, 3.049], [1.194, 3.689, 5.106], [3.79, 7.95, 4.64], [0.99, 8.367, 4.008], [3.762, 3.511, 6.173], [6.773, 0.829, 1.855], [0.27, 4.838, 7.509], [0.628, 0.428, 5.893], [5.154, 8.885, 0.786], [9.869, 9.572, 4.759], [6.169, 1.655, 4.6], [3.948, 2.653, 9.289], [8.173, 5.597, 7.821], [8.146, 9.209, 9.425], [10.717, 0.855, 9.116], [3.071, 4.881, 8.173], [1.666, 10.282, 0.84], [8.28, 0.665, 8.318], [1.728, 2.351, 7.402], [10.399, 3.532, 2.705], [0.288, 9.496, 8.566], [3.329, 10.591, 2.613], [9.344, 0.13, 2.615], [9.082, 5.678, 3.495], [0.404, 6.088, 3.789], [2.324, 0.167, 8.82], [3.097, 2.857, 1.073], [0.356, 3.91, 10.284], [5.561, 3.504, 0.782], [2.285, 6.342, 5.672], [5.603, 5.248, 6.845], [6.559, 10.447, 6.721], [10.159, 6.795, 9.082], [9.887, 8.368, 2.293], [1.704, 7.399, 7.873], [7.406, 5.686, 1.086], [9.296, 9.244, 7.214], [10.316, 9.86, 10.718], [3.782, 0.536, 0.372], [8.908, 1.026, 0.093], [2.534, 9.547, 6.601], [9.24, 1.507, 4.682], [3.323, 2.13, 3.34], [9.389, 4.01, 5.666], [7.688, 9.346, 0.939], [3.586, 0.883, 5.943], [5.701, 10.239, 9.361], [2.919, 8.778, 10.246], [10.431, 7.172, 6.009], [6.872, 7.896, 6.86], [10.098, 5.705, 0.965], [7.405, 10.363, 4.321], [0.919, 0.88, 3.065], [5.753, 2.22, 7.439]], "Ta": [[10.26, 2.351, 10.271], [3.371, 9.318, 1.225], [3.969, 4.103, 2.417], [6.563, 8.963, 10.461], [4.399, 2.225, 4.89], [2.281, 7.003, 3.783], [10.674, 4.365, 4.308], [2.299, 1.079, 1.744], [3.209, 7.863, 6.449], [10.807, 7.839, 7.702], [4.673, 3.862, 7.924], [10.077, 7.63, 4.018], [6.535, 6.438, 7.925], [6.467, 0.6, 8.168], [10.613, 0.296, 4.33], [7.634, 1.078, 3.52]], "Ti": [[4.537, 2.08, 10.822], [10.946, 5.659, 10.41], [9.484, 10.294, 8.906], [2.13, 0.474, 6.995], [9.37, 9.826, 1.29], [1.843, 4.003, 6.888], [7.496, 2.028, 0.62], [1.08, 10.758, 10.04], [9.528, 4.364, 7.44]]}}, "structure_relaxed_by_dft": {"cubic_cell_side_angstrom": 10.936, "positions_angstrom": {"Nb": [[5.787, 5.406, 0.211], [2.907, 7.107, 9.472], [7.865, 9.145, 5.686], [8.783, 4.559, 1.909]], "O": [[4.833, 5.678, 1.794], [8.805, 3.401, 0.183], [5.038, 3.881, 3.935], [6.538, 7.107, 9.842], [2.848, 7.719, 2.045], [5.832, 4.695, 9.266], [4.233, 6.366, 10.456], [8.121, 7.688, 4.576], [4.368, 7.425, 7.93], [1.55, 6.368, 10.527], [6.297, 1.671, 10.082], [7.822, 2.899, 2.443], [9.438, 3.026, 8.569], [0.863, 1.426, 0.26], [2.635, 5.128, 3.036], [1.204, 3.708, 5.126], [3.815, 7.91, 4.624], [0.996, 8.323, 4.016], [3.691, 3.543, 6.186], [6.687, 0.794, 1.769], [0.241, 4.937, 7.571], [0.52, 0.427, 5.928], [5.127, 8.9, 0.758], [9.786, 9.495, 4.72], [6.111, 1.577, 4.558], [3.893, 2.615, 9.24], [8.144, 5.594, 7.833], [8.111, 9.28, 9.373], [10.734, 0.832, 9.04], [3.058, 4.906, 8.209], [1.593, 10.228, 0.956], [8.266, 0.709, 8.173], [1.653, 2.395, 7.415], [10.372, 3.472, 2.701], [0.318, 9.465, 8.439], [3.344, 10.563, 2.644], [9.303, 0.122, 2.576], [9.068, 5.629, 3.463], [0.442, 6.051, 3.724], [2.337, 0.182, 8.797], [3.071, 2.813, 1.094], [0.42, 3.866, 10.207], [5.482, 3.503, 0.802], [2.297, 6.302, 5.663], [5.584, 5.216, 6.816], [6.511, 10.384, 6.63], [10.087, 6.856, 9.102], [9.885, 8.31, 2.238], [1.721, 7.372, 7.847], [7.413, 5.647, 1.086], [9.244, 9.151, 7.154], [10.325, 9.785, 10.612], [3.712, 0.498, 0.345], [8.882, 0.957, 0.024], [2.508, 9.518, 6.567], [9.107, 1.463, 4.67], [3.313, 2.142, 3.376], [9.334, 3.989, 5.634], [7.682, 9.257, 0.954], [3.506, 0.919, 5.98], [5.649, 10.206, 9.27], [2.779, 8.803, 10.213], [10.353, 7.082, 5.946], [6.834, 7.854, 6.802], [10.087, 5.626, 0.942], [7.311, 10.224, 4.2], [0.901, 0.934, 3.116], [5.693, 2.219, 7.329]], "Ta": [[10.259, 2.317, 10.195], [3.351, 9.301, 1.237], [4.003, 4.051, 2.425], [6.55, 8.954, 10.4], [4.381, 2.229, 4.936], [2.3, 6.962, 3.769], [10.635, 4.351, 4.29], [2.268, 1.079, 1.796], [3.219, 7.842, 6.432], [10.751, 7.774, 7.641], [4.642, 3.853, 7.902], [10.031, 7.561, 3.971], [6.486, 6.425, 7.905], [6.441, 0.595, 8.074], [10.514, 0.293, 4.327], [7.552, 1.017, 3.454]], "Ti": [[4.489, 2.043, 10.765], [10.899, 5.608, 10.315], [9.478, 10.284, 8.777], [2.048, 0.478, 7.008], [9.368, 9.763, 1.242], [1.805, 4.045, 6.912], [7.482, 1.968, 0.563], [1.118, 10.632, 10.038], [9.469, 4.367, 7.397]]}}, "run_times": ["melt and quench on the learned potential PET-MAD-S 1.6 (with VASP's single points, to correct its pressure), 6 runs (97 to 104 atoms): 5,306 to 13,087 s each on 4 vCPUs (AMD EPYC, Intel Xeon).", "r²SCAN+rVV10 relaxation in VASP, 6 runs (97 to 104 atoms): 868 to 2,042 s each on 16 vCPUs (AMD EPYC, Intel Xeon).", "r²SCAN response to a field in VASP, 4 runs (97 to 104 atoms): 990 to 3,643 s each on 16 vCPUs (AMD EPYC, Intel Xeon).", "r²SCAN+rVV10 force constants in VASP, 4 runs (97 to 104 atoms): 815 to 1,814 s each on 16 vCPUs (AMD EPYC).", "r²SCAN+rVV10 elastic constants in VASP, 6 runs (97 to 104 atoms): 947 to 2,274 s each on 16 vCPUs (AMD EPYC, Intel Xeon).", "HSE06 levels in VASP, 4 runs (97 to 104 atoms): 180 to 545 s each on 16 vCPUs (AMD EPYC, Intel Xeon).", "r²SCAN optical spectrum in VASP, 4 runs (97 to 104 atoms): 545 to 1,532 s each on 16 vCPUs (AMD EPYC, Intel Xeon)."]}